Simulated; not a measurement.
{"formula": "KNa2Tl3F6", "space_group": "C2/m", "property": "spin–orbit splittings at the band edges", "method": {"name": "r²SCAN with spin–orbit coupling", "program": "dft", "known_error": "In our tests on 11 semiconductors with no atom heavier than tellurium, r²SCAN's split-off energies were typically 5% under the measured ones (in Carrier and Wei, arXiv:cond-mat/0403409), while its gaps are usually too narrow, and its spin splittings have had only one test against measurement (Sakano et al., arXiv:1205.3005)."}, "notes": ["The bands, and so the gap, were made self-consistent with spin–orbit coupling, with no atom moved.", "The crystal has an inversion, which with time reversal keeps every level twofold, so no band's spins are split.", "Coordinates of k are in the reciprocal axes of the conventional cell.", "The remaining notes are on the crystal's structure and ground state.", "Without spin–orbit coupling, the gap in r²SCAN of a halide of Tl or Pb is typically about 10% too narrow.", "With spin–orbit coupling a gap in r²SCAN is usually too narrow, so it needn't be nearer the real one than the gap without."], "values": {"r²SCAN_gap_without_the_coupling_eV": 3.15, "r²SCAN_gap_with_the_coupling_eV": 2.98, "valence_top_at": "near k = (0.94, 0.35, 0.04)", "conduction_bottom_at": "zone-boundary point k = (0.5, 0.5, 0)", "valence_spin_splitting_meV": 0, "valence_spin_splitting_coefficient_α_eV_Å": 0, "conduction_spin_splitting_meV": 0, "conduction_spin_splitting_coefficient_α_eV_Å": 0}, "structure": {"cell": {"a": 16.516, "b": 3.59, "c": 7.502, "beta": 105.69}, "sites": [["K", "2a", 0, 0, 0], ["Na", "4i", 0.3285, 0, 0.6602], ["Tl", "2c", 0, 0, 0.5], ["Tl", "4i", 0.3293, 0, 0.1879], ["F", "4i", 0.1773, 0, 0.1342], ["F", "4i", 0.1831, 0, 0.5653], ["F", "4i", 0.4698, 0, 0.7407]], "relaxed_in": "r²SCAN", "starting_structure": "a calculated one from the Alexandria database"}, "ground_state": {"method": "r²SCAN", "program": "dft", "energy_above_hull_meV_per_atom": 55, "magnetic_order": "none"}, "notes_on_the_results": {"notes": ["Without the coupling, neither edge is a threefold level that lies clear of the other bands, so no split-off energy is given."]}, "run_times": {"this_property": ["r²SCAN+SOC single point with band energies (12 atoms, 60 k-points, with a search for the band edges over many further k-points): 13 s on 16 vCPUs (Intel Xeon)."]}}